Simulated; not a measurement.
{"formula": "Al2O3", "space_group": "Pna2_1", "property": "point defect", "of": {"defect": "N on O's site", "site": ["O", "4a", 0.0204, 0.8243, 0.1288]}, "method": {"name": "r²SCAN supercell at one k-point, searched from several starting structures in PBEsol, relaxed in VASP, given its energies by single points in our DFT code, corrected for its size, and set against HSE06's band edges", "program": "VASP 6.6.1 for the supercells' structures, with our DFT code for their energies, our DFT code for the band edges and the permittivity, and pydefect 0.10.1 for the correction", "known_error": "Twenty-four acceptors' levels were 0.26 eV from measured ones on average, and mostly too deep; formation energies were 0.5 eV off for Schottky and Frenkel pairs, nearly all in halides, and a like calculation of neutral oxygen vacancies was 0.8 eV off. All those tests but the oxygen vacancies' had VASP's energies for the supercells, and not our DFT code's. The cells weren't relaxed again in our DFT code, which would usually change the energies only slightly. A capture's relaxation and emission peak are more sensitive to that."}, "notes": ["The remaining notes are on the crystal's structure and ground state.", "A real form can lie above another if it is made at high pressure or temperature. DFT can also misrank two forms, as r²SCAN puts rutile above anatase, and hcp Co above bcc.", "The gap in r²SCAN is typically 20 to 30% too narrow, by our tests."], "caution": "Some of these results are doubtful; see the notes after them.", "values": {"host_band_gap_eV": 7.0, "stable_charges": [0, -1], "further_charges_may_be_stable": true, "transition_levels": [{"charges": "0/-1", "above_valence_band_eV": 2.17, "below_conduction_band_eV": 4.83}], "formation_energy_with_fermi_level_at_valence_band_top_eV": {"0": 2.71, "-1": 4.88}, "formation_energy_with_fermi_level_in_mid_gap_eV": 1.38, "growth_for_these_energies": {"favours_the_defect": "most", "chemical_potentials_from_elements_at_0_K_eV": {"N": -1.03, "O": -3.98}, "in_equilibrium_with": ["N₂ gas at 1000 K and 1 bar", "solid AlN from the Materials Project"]}, "unpaired_electrons": {"0": 1, "-1": 0}, "capture_of_a_carrier": {"charge_before": 0, "captures": "electron", "zero_phonon_line_eV": 4.83, "relaxation_energy_eV": null, "mean_phonon_energy_meV": null, "huang_rhys_factor": null, "classical_barrier_to_nonradiative_capture_eV": null, "emission_peak_if_radiative_eV": null, "emission_width_at_300_K_eV": null}}, "structure": {"cell": {"a": 4.837, "b": 8.312, "c": 8.937}, "sites": [["Al", "4a", 0.1732, 0.0305, 0], ["Al", "4a", 0.1837, 0.66, 0.0098], ["Al", "4a", 0.1861, 0.346, 0.7881], ["Al", "4a", 0.177, 0.3476, 0.2007], ["O", "4a", 0.0204, 0.8243, 0.1288], ["O", "4a", 0.0216, 0.4881, 0.6353], ["O", "4a", 0.0186, 0.1685, 0.1411], ["O", "4a", 0.1567, 0.6686, 0.3742], ["O", "4a", 0.157, 0.999, 0.4054], ["O", "4a", 0.1567, 0.3388, 0.3997]], "relaxed_in": "r²SCAN", "starting_structure": "a measured one from the Crystallography Open Database"}, "ground_state": {"method": "r²SCAN", "program": "our DFT code", "energy_above_hull_meV_per_atom": 25, "magnetic_order": "none"}, "notes_on_the_results": {"notes": ["Charges from +1 to −1 were calculated, in a supercell of 80 atoms whose images lie 9.6 Å apart. There, at one mean-value k-point, away from Γ, VASP relaxed eight defect structures with PBEsol, and then, with r²SCAN, the best at each charge that the defect held. A relaxation stops, often at its first step in the second functional, once it is predicted to gain under 4 meV more in the first or 8 meV in the second, and that gain is counted. One that runs out of steps may have up to 50 meV left. The size correction (after Kumagai and Oba) uses a static permittivity of 11.0 to 11.5 by axis. Of three sites it is on the one that is lowest at a charge of −1, by 0.02 and 0.70 eV in PBEsol. Its other charges were started only there, and on another site its levels may differ. Of the six sites that O has, only three were calculated.", "Aligned by the mean electrostatic potential, HSE06's valence-band top lies 0.92 eV below r²SCAN's, and its conduction-band bottom 0.08 eV above r²SCAN's, whose gap is 6.00 eV with the supercell's settings. Unless it is said below, a deep level stays put while those edges move, so its depth changes by that edge's shift.", "The formation energies and levels are from single points in our DFT code with r²SCAN, at the same k-point, on the structures that VASP relaxed: the perfect cell's and the defect's at charges of +1, 0 and −1. The elements' energies are our DFT code's too, as the chemical potentials are. The structures, the spins, the orbitals that decide which states count and the relaxation that follows a capture are VASP's. So are r²SCAN's own gap and band edges above.", "At a charge of −1, it has 5 Al at 1.90 to 2.11 Å, where O had 5 Al at 1.90 to 2.24 Å. At a charge of 0, with one unpaired electron and 66% of the atoms' spin on one N, it has 5 Al at 1.98 to 2.29 Å, where O had 5 Al at 1.90 to 2.24 Å. At a charge of +1, it has 5 Al at 1.99 to 2.32 Å, where O had 5 Al at 1.90 to 2.24 Å.", "At a charge of 0 the defect can capture an electron from the conduction-band bottom, which frees 4.83 eV. The energy that the atoms then give to phonons is too sensitive to the small forces that were left on the initial structure, so it isn't given, and nor is what follows from it. Any error in HSE06's gap passes into these energies.", "At a charge of +1, but for the move of the valence-band top to HSE06's, holes are bound hardly more deeply than in the perfect crystal, if at all, and may lie on the host. So that charge isn't counted. Whether a charge more positive than 0 is stable isn't known, since that turns on an energy that this method can't give.", "These numbers aren't settled, and are only for information. With the Fermi level at the valence-band top, the formation energy came out at 2.19 eV at a charge of +1. Counted from the valence-band top, the runs put the level (+1/0) at 0.52 eV.", "N₂ and O₂ are taken as no richer than at 1000 K and 1 bar, and all else is at 0 K. With the Fermi level less than 2.12 eV below the conduction-band bottom its energy is below zero, so it would form until it had pushed the Fermi level back.", "Only the nearest neighbours are listed, so longer bonds may be left out. HSE06 often makes so wide a gap too narrow, by a few tenths of an eV or, in the widest, by over 2 eV, so levels may lie further from one edge or both than is given, and one just inside the true gap may be missed. The edges' error also passes into the formation energies of charged states, and of those with a shallow or localised carrier.", "The remaining notes are on the crystal's structure and ground state.", "The crystal lies 25 meV per atom above another structure of this formula, a measured one (COD 2300448) in space group R-3c."]}, "run_times": {"this_property": ["Our DFT code, r²SCAN single point, 5 runs: from 15 s (80 atoms, 1 k-point) to 35 s (80 atoms, 1 k-point, spin-polarised) on 4 vCPUs, summing to 1.8 min.", "Our DFT code, HSE06 single point (40 atoms, 16 k-points): 67 s on 16 vCPUs (AMD EPYC).", "Our DFT code, r²SCAN single point with band energies (40 atoms, 54 k-points, bands at 4 k-points): 10 s on 16 vCPUs (AMD EPYC).", "Our DFT code, r²SCAN DFPT Γ-point phonons, permittivity and Born charges with their ground state (40 atoms, 24 k-points, further k-points of its own for the field's response): 94 s on 16 vCPUs (AMD EPYC).", "pydefect, finite-size charge corrections, 10 runs: 2 s each on 4 vCPUs (Intel Xeon), summing to 20 s.", "Its runs, timed or not, include those on the perfect crystal, and any on an element, but not those behind its hull of competing phases."]}}